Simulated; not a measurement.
{"formula": "RbHg2F", "space_group": "Cmcm", "property": "refractive index and optical absorption", "method": {"name": "r²SCAN+rVV10 by independent particles, moved to HSE06's gap, without excitons, local fields, phonons or spin–orbit coupling", "program": "dft", "known_error": "In our tests on 54 crystals with direct gaps over 1.2 eV, it missed the refractive index measured below the gap by 3% on average, while Abbe numbers were about a quarter too high, and absorption near the edge was often only half the measured."}, "notes": ["If p, d or f levels of Hg form a band edge, spin–orbit coupling mixes them, which can brighten a weak or forbidden transition, though not one that parity forbids, and can shrink the spread between polarisations.", "Coordinates of k are in the reciprocal axes of the conventional cell."], "caution": "Some of these results are doubtful; see the notes after them.", "values": {"refractive_index_at_long_wavelengths": 2.75, "electronic_permittivity": 7.57, "refractive_index_at_589_nm": 3.6, "refractive_index_at_589_nm_by_polarisation": {"along a": 3.67, "along b": 2.94, "along c": 4.12}, "birefringence_at_long_wavelengths": 0.466, "birefringence_at_589_nm": 1.176, "abbe_number": null, "onset_of_direct_absorption_at_1_per_μm_eV": 1.83, "onset_above_band_gap_eV": 1.35, "onset_of_direct_absorption_at_10_per_μm_eV": 2.26, "direct_absorption_at_589_nm_per_μm": 8.5, "efficiency_of_an_ideal_solar_cell_0.5_μm_thick_by_direct_absorption_percent": 4.0}, "structure": {"cell": {"a": 3.84, "b": 30.087, "c": 3.832}, "sites": [["Rb", "4c", 0, 0.2034, 0.25], ["Hg", "4c", 0, 0.5985, 0.25], ["Hg", "4c", 0, 0.9583, 0.25], ["F", "4c", 0, 0.2955, 0.25]], "relaxed_in": "r²SCAN+rVV10", "starting_structure": "a calculated one from the Alexandria database"}, "ground_state": {"method": "r²SCAN+rVV10", "program": "dft", "energy_above_hull_meV_per_atom": 132, "magnetic_order": "none"}, "notes_on_the_results": {"notes": ["Every transition is moved up by 0.11 eV, which makes the least direct gap 1.31 eV, as in HSE06. The band gap in HSE06 is 0.48 eV, and without phonons nothing is absorbed between the two.", "The transition across r²SCAN+rVV10's least direct gap, at a point near k = (0.31, 0, 0), is weak: its Kane energy 2|p|²/m is 0.02 eV, as a mean over polarisations (0.00 along a, 0.06 along b and 0.00 along c). The first transition at that point whose mean Kane energy is 1 eV or more lies 1.58 eV higher.", "Direct absorption that is under 1 per μm, but can still matter in a thick piece, begins at the least direct gap of 1.31 eV.", "Some polarisation reaches 1 per μm at 1.82 eV, and at 2.33 eV all of them do, a spread of 0.51 eV. By axis, it is first reached at 1.88 eV along a, 2.33 eV along b and 1.82 eV along c.", "Up to 8 eV, the mean ε₂, smoothed by 0.1 eV, has peaks of 15 at 2.9 eV and 15 at 3.6 eV.", "Light of 589 nm lies above the direct gap, so the index there is the real part of a complex one, which we haven't tested and which can change fast with the wavelength. The mean index rises by 0.0821 from 656 to 486 nm, for an Abbe number of 31.7, which doesn't count, since the crystal absorbs at or near those wavelengths.", "Sunlight (AM1.5G) offers 66.8 mA/cm² above the band gap of 0.48 eV, of which a film 500 nm thick on a mirror, with no reflection at its front, absorbs 22.2 by direct transitions. With only the radiative loss of a perfect absorber with that gap, a film's efficiency would be 4.0%. With so indirect a gap a real film also absorbs with a phonon's help, as silicon does, and could be far more efficient.", "Spin–orbit coupling, which is left out, narrows the least direct gap by 0.07 eV, and may move the onsets by as much.", "The onsets share the error of HSE06's gap. In our tests on 27 semiconductors to which it gave under 1 eV, HSE06 missed the measured gap by 0.2 eV on average.", "The remaining notes are on the crystal's structure and ground state.", "The crystal's strongest bonds, judged by their lengths, formed layers before its relaxation, and now form a three-dimensional network.", "In r²SCAN+rVV10, a gap as narrow as this crystal's is often half the real one, or less."]}, "run_times": {"this_property": ["HSE06 single point with band energies (8 atoms, 100 k-points, bands at 8 k-points): 32 s on 16 vCPUs (Intel Xeon).", "r²SCAN+rVV10 single point with independent-particle optics (8 atoms, 160 k-points, 80-point k-mesh for the optics, 96 bands, k·p interpolation between the k-points): 2.1 min on 4 vCPUs (Intel Xeon).", "r²SCAN+rVV10 single point with independent-particle optics (8 atoms, 160 k-points, 1 k-point for the optics, 13 empty bands): 52 s on 4 vCPUs (Intel Xeon).", "Together these used 21 vCPU-minutes."]}}